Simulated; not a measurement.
{"formula": "PdS", "space_group": "P4_2/m", "property": "quasiparticle band gap", "method": {"name": "G₀W₀ from HSE06 with the DFT code's correction for the incomplete basis, without phonons or spin–orbit coupling, but for the values that name the coupling", "program": "The DFT code, with the basis correction from", "known_error": "In our tests on 16 compounds of Ru, Pd, Os or Pt, G₀W₀ from HSE06 with the basis correction and the self-energy's diagonal alone missed 11 measured band gaps by 0.3 eV on average (by 53% in the median) and by 0.7 at worst, and was too wide in 10 and too narrow in 1. It lay from 0.14 eV above to 1.04 eV above the 5 measured optical gaps, which excitons can lower, and differed from them by 27% in the median. Spin–orbit coupling was included in 3 of those tests."}, "notes": ["For the gap with spin–orbit coupling, each band edge is moved as the coupling moves it in r²SCAN."], "caution": "Some of these results are doubtful; see the notes after them.", "structure": {"cell": {"a": 6.474, "c": 6.636}, "sites": [["Pd", "2c", 0, 0.5, 0], ["Pd", "2e", 0, 0, 0.25], ["Pd", "4j", 0.4681, 0.2573, 0], ["S", "8k", 0.193, 0.3079, 0.2287]], "relaxed_in": "r²SCAN", "starting_structure": "a measured one from the Crystallography Open Database"}, "values": {"band_gap_eV": 0.85, "gap_type": "indirect", "valence_top_at": "X", "conduction_bottom_at": "Γ", "least_direct_gap_eV": 1.06, "least_direct_gap_at": "Γ", "numerical_error_eV": 0.25, "quasiparticle_weight_at_valence_top": 0.76, "quasiparticle_weight_at_conduction_bottom": 0.76, "gap_between_the_same_states_in_HSE06_eV": 0.85, "gap_between_the_same_states_with_bare_exchange_eV": null, "band_gap_with_spin_orbit_eV": 0.86, "least_direct_gap_with_spin_orbit_eV": 0.99}, "measured": ["Measured: band gap 1.6 eV.", "Measured: band gap 1.6 eV (approximate, n-type).", "Measured: optical gap 1.6 eV (at an unstated temperature)."], "ground_state": {"method": "r²SCAN", "program": "dft", "energy_above_hull_meV_per_atom": 0, "band_gap_eV": 0.17, "magnetic_order": "none"}, "notes_on_the_results": {"notes": ["In r²SCAN the valence-band top is at Z, where G₀W₀'s band is too near its own top to tell which is higher.", "On 54 k-points, with the screening and the empty bands cut off at 100 eV, G₀W₀'s gap is an unconverged 1.03 eV between the final edge states. Extrapolating the mesh, from 16 and 54 points, changes that by 0.00 eV. The DFT code's own correction for the incomplete basis, taken from two further runs on that finer mesh, one without it and one with it and with the program's own choice of bands and screening cutoff, changes it by −0.17 eV. An edge lies between the mesh's points, where the correction is interpolated. The numerical error is about ±0.25 eV, mostly from the basis. The basis's share of that error isn't measured for this crystal, but is taken as 40% of the correction, and at least 0.25 eV.", "An edge lies at a k-point that only the coarser mesh has, so the gap with bare exchange isn't given.", "The compact d levels of Pd converge very slowly with the basis in GW, so where they form a band edge, the gap rests on the DFT code's correction for that basis, and may be off by a few tenths of an eV. Its accuracy isn't established for Pd, where the error may be larger.", "Spin–orbit coupling changes r²SCAN's gap by under 0.02 eV.", "With the coupling, r²SCAN's least direct gap is 0.22 eV. Its bands are taken not to be inverted, since the states on the gap's two sides don't exchange their weights on the elements.", "As is usual, this G₀W₀ takes only the self-energy's diagonal, and linearises the quasiparticle equation. The weights Z are from the runs without the basis correction.", "The DFT code gives the quasiparticle levels and their correction for the basis, and our own scripts extrapolate them in k-points and interpolate them onto a denser mesh of k-points."]}, "run_times": {"this_property": ["G₀W₀@HSE06 quasiparticle energies with their ground state (16 atoms, 16 k-points, 728 bands, 100 eV screening cutoff): 44 s on 16 vCPUs (AMD EPYC).", "G₀W₀@HSE06 quasiparticle energies with their ground state (16 atoms, 54 k-points, 728 bands, 100 eV screening cutoff): 91 s on 60 vCPUs (Intel Xeon).", "r²SCAN single point with band energies, 2 runs (16 atoms): 8 s (54 k-points, bands at 9 k-points) and 13 s (96 k-points, bands at 11 k-points) on 4 vCPUs (Intel Xeon 6975P-C).", "G₀W₀@HSE06 quasiparticle energies without the basis correction, with their ground state (16 atoms, 54 k-points, 728 bands, 100 eV screening cutoff): 4.1 min on 4 vCPUs (Intel Xeon).", "G₀W₀@HSE06 quasiparticle energies with the basis correction, with their ground state (16 atoms, 54 k-points, 475 bands, 100 eV screening cutoff): 4.5 min on 4 vCPUs (Intel Xeon).", "r²SCAN+SOC single point with band energies, 2 runs (16 atoms, 54 k-points): 11 s (with a search for the band edges over many further k-points) and 14 s (bands at 9 k-points) on 16 vCPUs (AMD EPYC).", "Together these used 2.4 vCPU-hours."]}}